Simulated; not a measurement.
{"formula": "LiHg3", "space_group": "P6_3/mmc", "property": "orbital make-up of the electronic states", "method": {"name": "r²SCAN, with Löwdin's projections of the states", "program": "our DFT code", "known_error": "In our tests on 61 crystals, our DFT code and VASP agreed within 0.05 eV on a centre and 1 point on a share nine times in ten, but another choice of orbitals often changes a share by 10 to 60% of itself, and typically moves a centre by 0.1 eV, or by 0.3 for an early metal's d and 0.7 for a metal's p."}, "notes": ["Our DFT code projects the states on free atoms' orbitals, made orthogonal by Löwdin's method, and our own script averages over energy, so counts and shares are approximate.", "A shell's centre is the mean energy of the middle 80% of its filled states, over all its element's atoms, and its marks are the means around their 10% and 90% points. Its count includes its share of the bonds, so a formally empty shell has one too.", "Energies are from the Fermi level, and states are counted down to −17 eV. A shell may have gaps between its marks, so its centre is a mean and needn't be a level. Weight in a distant band can pull a mark far out, and the centre too.", "Densities of states are of both spins, and are converged to about 5%, except beside narrow peaks and in dips. Those at the Fermi level are averaged over about 0.1 eV, so beside a steep edge they take in its tail.", "These states are calculated without spin–orbit coupling, which would split Hg 5d."], "caution": "Some of these results are doubtful; see the notes after them.", "values": {"filled_shells": {"Hg 5d": {"electrons_per_atom": 10.0, "centre_eV": -7.49, "lower_mark_eV": -8.3, "upper_mark_eV": -6.6}}, "states_at_the_fermi_level_per_eV_per_atom": 0.27, "mean_states_per_eV_per_atom_in_ranges_from_the_fermi_level": {"−1.5 to 0 eV": 0.28, "−0.3 to 0 eV": 0.29, "0 to 0.3 eV": 0.28, "0 to 1.5 eV": 0.29}, "shares_at_the_fermi_level_percent": {"Hg 5d": 2, "the rest": 98}, "states_at_the_fermi_level_per_eV_per_atom_of_its_element": {"Hg 5d": 0.008}}, "structure": {"cell": {"a": 6.415, "c": 4.824}, "sites": [["Li", "2c", "1/3", "2/3", 0.25], ["Hg", "6h", 0.8285, 0.657, 0.25]], "relaxed_in": "r²SCAN", "starting_structure": "a calculated one from the Materials Project"}, "ground_state": {"method": "r²SCAN", "program": "our DFT code", "energy_above_hull_meV_per_atom": 7, "magnetic_order": "none"}, "notes_on_the_results": {"notes": ["Within 1.5 eV of the Fermi level the density of states, per eV and atom and averaged over about 0.1 eV, is highest (0.33) at +0.65 eV. Within 1.5 eV of the Fermi level it is lowest (0.22) at −1.25 eV.", "The rest of the states lies in shells that aren't named, such as most elements' outer s, or in no orbital, as between the atoms. At the Fermi level it is so large that the named shells are a poor description. Most metals' empty p shells aren't projected on, so their neighbours' counts and shares take in part of that weight.", "The remaining notes are on the crystal's structure and ground state.", "Learned potentials relaxed some other structures of this formula and put them higher, and DFT didn't calculate them, so one may still be lower."]}, "run_times": {"this_property": ["Our DFT code, r²SCAN single point with density of states (8 atoms, 392 k-points, 2,016-point k-mesh for the density of states): 60 s on 4 vCPUs (AMD EPYC)."]}}